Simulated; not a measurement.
{"formula": "ZrS2", "space_group": "P6_3mc", "property": "point defect", "of": {"defect": "N on S's site", "site": ["S", "2a", 0, 0, 0.1216]}, "method": {"name": "HSE06 supercell at one k-point, with the atoms held where r²SCAN+rVV10 left them after a search in PBEsol, and corrected for its size", "program": "VASP 6.6.1, with our DFT code for the band gap and the permittivities, and pydefect 0.10.1 for the correction"}, "notes": ["Charges from +1 to −1 were calculated, in a supercell of 54 atoms whose images lie 11.0 Å apart. There, at one mean-value k-point, away from Γ, VASP relaxed eleven defect structures with PBEsol, and then, with r²SCAN+rVV10, the best at each charge that the defect held. A relaxation stops, often at its first step in the second functional, once it is predicted to gain under 4 meV more in the first or 8 meV in the second, and that gain is counted. One that runs out of steps may have up to 50 meV left. The size correction (after Kumagai and Oba) uses a static permittivity of 5 to 43 by axis. Of two sites it is on the one that is lowest at a charge of −1, by 0.00 eV in PBEsol. Its other charges were started only there, and on another site its levels may differ.", "Only the nearest neighbours are listed, so longer bonds may be left out.", "The remaining notes are on the crystal's structure and ground state.", "The gap in r²SCAN+rVV10 is typically 20 to 30% too narrow, by our tests."], "values": {"host_band_gap_eV": 1.78, "stable_charges": [1, -1], "transition_levels": [{"charges": "+1/-1", "above_valence_band_eV": 0.14, "below_conduction_band_eV": 1.64}]}, "structure": {"cell": {"a": 3.677, "c": 11.854}, "sites": [["Zr", "2b", "1/3", "2/3", 0], ["S", "2a", 0, 0, 0.1216], ["S", "2b", "1/3", "2/3", 0.3785]], "relaxed_in": "r²SCAN+rVV10", "starting_structure": "a calculated one from the Open Quantum Materials Database"}, "ground_state": {"method": "r²SCAN+rVV10", "program": "our DFT code", "energy_above_hull_meV_per_atom": 0, "magnetic_order": "none"}, "notes_on_the_results": {"notes": ["VASP then ran HSE06 on four of the defect's structures and on the perfect cell, with the atoms held. Those are the states that were stable in r²SCAN or might become so, and the hybrid hasn't tested any other charge. The valence-band top is the perfect cell's highest level, moved by r²SCAN's step from its k-point to the true top, and the gap of 1.8 eV is HSE06's by our DFT code.", "As the Fermi level rises through the gap, the defect's charge goes from +1 to −1. (+1/−1) lies 0.14 eV above the valence-band top and 1.64 eV below the conduction-band bottom. It takes more than one electron at once (negative U), and there the charge 0 lies 0.12 eV higher by a hydrogen-like estimate.", "Counting from the valence-band top, the study from r²SCAN+rVV10's energies, in the same gap, has (+1/−1) at 0.04 eV.", "At a charge of −1, it has 3 Zr at 2.06 Å, where S had 3 Zr at 2.57 Å, and lies 0.7 Å off the site. At a charge of +1, it has 1 S at 1.84 Å and 3 Zr at 2.11 to 2.51 Å, where S had 3 Zr at 2.57 Å, and lies 1.5 Å off the site."], "on_the_method": {"known_error": "Only two deep acceptors' levels were checked, which were 0.06 and 0.13 eV deeper than measured."}}, "run_times": {"this_property": ["Our DFT code, r²SCAN single point, 2 runs (6 atoms): 6 s (72 k-points) and 8 s (400 k-points) on 4 vCPUs (AMD EPYC).", "Our DFT code, r²SCAN single point with band energies, 4 runs (6 atoms): from 6 s (72 k-points, bands at 24 k-points) to 9 s (72 k-points, bands at 64 k-points) on 4 vCPUs (AMD EPYC), summing to 30 s.", "Our DFT code, HSE06 single point with band energies (6 atoms, 192 k-points, bands at 1 k-point): 22 s on 16 vCPUs (AMD EPYC).", "Our DFT code, r²SCAN DFPT Γ-point phonons, permittivity and Born charges with their ground state (6 atoms, 192 k-points, 576-point k-mesh for the density and further k-points of its own for the field's response): 22 s on 16 vCPUs (AMD EPYC).", "pydefect, finite-size charge corrections, 20 runs: 2 to 3 s each on 4 vCPUs (AMD EPYC), summing to 49 s.", "Its runs, timed or not, include those on the perfect crystal, and the semilocal search for the defect's structures."]}}